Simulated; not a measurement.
{"formula": "ZnTeO3", "space_group": "Pbca", "property": "relaxed structure and formation energy", "method": {"name": "r²SCAN", "program": "our DFT code", "known_error": "On oxides and halides in our tests, it missed measured formation enthalpies by 0.07 eV per atom and volumes by 1% on average. Its competing phases and elements may have used one too. Put on one zero, their energies agreed within 0.13 meV per atom in nine of ten, but about one magnetic run in fifty ended in another state."}, "notes": ["A learned potential took the relaxation's first steps, and DFT finished it. No distortion of lower symmetry was looked for, except any that an order of spins or orbitals brings, so the crystal may be unstable against one.", "The values with spin–orbit coupling rest on a further run, with no atom moved. All the others leave it out. In our tests on six compounds, our DFT code and VASP differed by 0.01 eV per atom on average in the coupling's effect on the formation energy.", "The hull is built from a list of measured and predicted phases of these elements, in the same method. Most of those were relaxed by a learned potential and then loosely by DFT, which in a few left the potential's cell as it was.", "A label such as O1 counts that element's sites, in the structure's order.", "The formation energy is relative to hcp Zn, trigonal Te and O₂ molecules.", "The gap in r²SCAN is typically 20 to 30% too narrow, by our tests."], "caution": "Some of these results are doubtful; see the notes after them.", "values": {"formation_energy_eV_per_atom": -1.327, "energy_above_hull_meV_per_atom": 0, "cohesive_energy_eV_per_atom": 3.78, "band_gap_eV": 4.01, "gap_is_direct": true, "least_direct_gap_eV": 4.01, "density_g_per_cm3": 5.56, "volume_Å3_per_atom": 14.4, "magnetic_order": "none", "formation_energy_with_spin_orbit_eV_per_atom": -1.316, "band_gap_with_spin_orbit_eV": 3.96, "least_direct_gap_with_spin_orbit_eV": 3.96, "dimensions_of_bonding": 3, "is_polar": false, "nearest_neighbours_Å": {"Te–O": 1.88, "Zn–O": 1.97}, "neighbours": {"Zn": "5 O at 1.97 to 2.24 Å", "Te": "3 O (1 at 1.88, 1 at 1.89 and 1 at 1.90 Å) [TeO₃ trigonal pyramid]", "O1": "1 Te at 1.90 Å and 2 Zn at 1.97 and 2.24 Å", "O2": "1 Te at 1.89 Å and 2 Zn at 2.00 and 2.08 Å", "O3": "1 Te at 1.88 Å and 1 Zn at 2.00 Å (Te–O–Zn 117°)"}, "shortest_distances_of_other_pairs_Å": {"Zn–Zn": 3.15}, "lowest_mixture_of_other_formulas": [{"formula": "Zn2Te3O8", "space_group": "C2/c", "share_of_atoms": 0.867, "formation_energy_eV_per_atom": -1.279, "structure_is_from": "the Materials Project"}, {"formula": "ZnO", "space_group": "P6_3mc", "share_of_atoms": 0.133, "formation_energy_eV_per_atom": -1.636, "structure_is_from": "the Materials Project"}], "energy_above_that_mixture_meV_per_atom": 0}, "measured": ["Measured at an unlisted temperature: a = 6.380 Å, b = 12.320 Å and c = 7.360 Å (Hanke, Naturwissenschaften 54, 199, 1967; COD 1528556). The relaxed volume is 0.4% smaller. In the measured cell, the relaxed fractional coordinates put every atom within 0.04 Å of its measured place.", "Measured: density 5.31 g/cm³ (experimental, not X-ray density).", "Measured: formation enthalpy -717.4 kJ/mol (crystalline).", "Measured: volume 14.46 Å³/atom (diffraction)."], "structure": {"cell": {"a": 6.343, "b": 12.316, "c": 7.375}, "sites": [["Zn", "8c", 0.1208, 0.09, 0.1099], ["Te", "8c", 0.0903, 0.1433, 0.5619], ["O", "8c", 0.0297, 0.5899, 0.1567], ["O", "8c", 0.1561, 0.5649, 0.5364], ["O", "8c", 0.1954, 0.2245, 0.9734]], "relaxed_in": "r²SCAN", "before_relaxation": {"source": "a measured one from the Crystallography Open Database", "space_group": "Pbca", "cell": {"a": 6.38, "b": 12.32, "c": 7.36}, "sites": [["Zn", "8c", 0.1218, 0.0905, 0.1097], ["Te", "8c", 0.0926, 0.1435, 0.5627], ["O", "8c", 0.0261, 0.5907, 0.1562], ["O", "8c", 0.1571, 0.5671, 0.539], ["O", "8c", 0.1999, 0.2246, 0.9728]]}}, "notes_on_the_results": {"notes": ["Through its 5 O, Zn shares an edge with 1 Zn, and corners with 2 Zn (Zn–O–Zn 128°) and 5 Te. Through its 3 O, Te shares corners with 5 Zn.", "Learned potentials relaxed some other structures of this formula and put them higher, and DFT didn't calculate them, so one may still be lower. The nearest is in space group P-1, and is estimated to lie about 35 meV per atom higher.", "The relaxed crystal is itself among the listed phases, one from the Materials Project, and the Materials Project or the COD lists a sample in its space group.", "No moments survive from a start with parallel spins.", "The band gap is direct, at a point near k = (0.19, 0, 0.44). Here k is in the reciprocal axes of the conventional cell."]}, "run_times": {"relaxation_and_ground_state": ["The learned potential PET-MAD, first guess at the structure, which DFT may not use (40 atoms): 15 s on 4 vCPUs (Intel Xeon).", "Our DFT code, r²SCAN single point, 2 runs (40 atoms): 17 s (18 k-points, spin-polarised) and 21 s (90 k-points) on 16 vCPUs (AMD EPYC).", "Our DFT code, r²SCAN single point (40 atoms, 12 k-points): 23 s on 4 vCPUs (AMD EPYC).", "Our DFT code, r²SCAN relaxation (40 atoms, 18 k-points, 7 steps): 20 s on 16 vCPUs (AMD EPYC).", "Our DFT code, r²SCAN single point with band energies, 2 runs (40 atoms, 18 k-points): 15 s (bands at 12 k-points) and 28 s (bands at 49 k-points) on 16 vCPUs (AMD EPYC).", "Our DFT code, r²SCAN+SOC single point with band energies (40 atoms, 12 k-points, bands at 13 k-points): 32 s on 16 vCPUs (AMD EPYC).", "Together these used 38 vCPU-minutes."]}}